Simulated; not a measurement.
{"formula": "YPS4", "space_group": "P-1", "property": "infrared spectrum", "method": {"name": "r²SCAN+rVV10, from the harmonic vibrations at Γ and the Born charges, with the response to a field in r²SCAN", "program": "dft", "known_error": "In our tests of r²SCAN on 200 measured infrared and Raman lines of 41 crystals, half of the frequencies were within 1.6% and nine in ten within 7%, soft ones worst, but no intensity was compared with a measurement."}, "notes": ["By symmetry, the optical modes are 18Ag, seen in Raman spectra alone; and 15Au, seen in infrared spectra alone.", "Only a few kinds of bond are examined in naming a mode's motion, so it may also stretch others.", "The lines are at their harmonic, transverse frequencies. Stability away from Γ wasn't calculated. Intensities are areas, averaged over directions and for a mole of the formula as it's written. A relative one has the largest as 100, and is null where symmetry forbids the line. Only the main shares of the kinetic energy are given.", "The remaining notes are on the crystal's structure and ground state.", "The gap in r²SCAN+rVV10 is typically 20 to 30% too narrow, by our tests."], "caution": "Some of these results are doubtful; see the notes after them.", "values": {"infrared_active_lines": 15, "strongest_line_cm-1": 604, "its_intensity_km_per_mol": 469, "total_intensity_km_per_mol": 1942, "highest_polar_longitudinal_frequency_cm-1": 633, "lines": [{"frequency_cm-1": 88, "symmetry": "Au", "relative_intensity": 8, "raman_active": false, "kinetic_energy": "S 72%, Y 25%", "motion": "turns PS₄ groups"}, {"frequency_cm-1": 91, "symmetry": "Ag", "relative_intensity": null, "raman_active": true, "kinetic_energy": "Y 54%, S 39%"}, {"frequency_cm-1": 95, "symmetry": "Ag", "relative_intensity": null, "raman_active": true, "kinetic_energy": "Y 63%, S 33%"}, {"frequency_cm-1": 100, "symmetry": "Ag", "relative_intensity": null, "raman_active": true, "kinetic_energy": "Y 44%, S 43%"}, {"frequency_cm-1": 123, "symmetry": "Au", "relative_intensity": 2, "raman_active": false, "kinetic_energy": "S 94%", "motion": "turns PS₄ groups"}, {"frequency_cm-1": 125, "symmetry": "Ag", "relative_intensity": null, "raman_active": true, "kinetic_energy": "S 53%, Y 37%"}, {"frequency_cm-1": 136, "symmetry": "Ag", "relative_intensity": null, "raman_active": true, "kinetic_energy": "S 65%, P 29%", "motion": "shifts PS₄ groups"}, {"frequency_cm-1": 151, "symmetry": "Ag", "relative_intensity": null, "raman_active": true, "kinetic_energy": "S 84%"}, {"frequency_cm-1": 162, "symmetry": "Au", "relative_intensity": 12, "raman_active": false, "kinetic_energy": "S 44%, Y 40%, P 16%", "motion": "stretches Y–S"}, {"frequency_cm-1": 175, "symmetry": "Ag", "relative_intensity": null, "raman_active": true, "kinetic_energy": "S 96%", "motion": "turns PS₄ groups"}, {"frequency_cm-1": 184, "symmetry": "Au", "relative_intensity": 14, "raman_active": false, "kinetic_energy": "S 55%, Y 31%", "motion": "stretches Y–S"}, {"frequency_cm-1": 189, "symmetry": "Ag", "relative_intensity": null, "raman_active": true, "kinetic_energy": "Y 46%, S 42%", "motion": "stretches Y–S"}, {"frequency_cm-1": 190, "symmetry": "Au", "relative_intensity": 23, "raman_active": false, "kinetic_energy": "S 55%, Y 36%", "motion": "stretches Y–S"}, {"frequency_cm-1": 195, "symmetry": "Au", "relative_intensity": 41, "raman_active": false, "kinetic_energy": "S 64%, Y 34%", "motion": "stretches Y–S"}, {"frequency_cm-1": 201, "symmetry": "Au", "relative_intensity": 8, "raman_active": false, "kinetic_energy": "S 98%", "motion": "bends PS₄ groups"}, {"frequency_cm-1": 212, "symmetry": "Ag", "relative_intensity": null, "raman_active": true, "kinetic_energy": "S 88%", "motion": "turns PS₄ groups"}, {"frequency_cm-1": 239, "symmetry": "Ag", "relative_intensity": null, "raman_active": true, "kinetic_energy": "S 89%", "motion": "bends PS₄ groups"}, {"frequency_cm-1": 251, "symmetry": "Au", "relative_intensity": 11, "raman_active": false, "kinetic_energy": "S 86%", "motion": "bends PS₄ groups"}, {"frequency_cm-1": 257, "symmetry": "Ag", "relative_intensity": null, "raman_active": true, "kinetic_energy": "S 90%", "motion": "bends PS₄ groups"}, {"frequency_cm-1": 276, "symmetry": "Ag", "relative_intensity": null, "raman_active": true, "kinetic_energy": "S 88%", "motion": "bends PS₄ groups"}, {"frequency_cm-1": 281, "symmetry": "Au", "relative_intensity": 2, "raman_active": false, "kinetic_energy": "S 98%", "motion": "bends PS₄ groups"}, {"frequency_cm-1": 287, "symmetry": "Ag", "relative_intensity": null, "raman_active": true, "kinetic_energy": "S 88%", "motion": "bends PS₄ groups"}, {"frequency_cm-1": 293, "symmetry": "Au", "relative_intensity": 33, "raman_active": false, "kinetic_energy": "S 82%", "motion": "bends PS₄ groups"}, {"frequency_cm-1": 311, "symmetry": "Ag", "relative_intensity": null, "raman_active": true, "kinetic_energy": "S 91%", "motion": "bends PS₄ groups"}, {"frequency_cm-1": 320, "symmetry": "Au", "relative_intensity": 22, "raman_active": false, "kinetic_energy": "S 84%", "motion": "bends PS₄ groups"}, {"frequency_cm-1": 420, "symmetry": "Ag", "relative_intensity": null, "raman_active": true, "kinetic_energy": "S 99%", "motion": "stretches P–S symmetrically"}, {"frequency_cm-1": 421, "symmetry": "Au", "relative_intensity": 1, "raman_active": false, "kinetic_energy": "S 99%", "motion": "stretches P–S symmetrically"}, {"frequency_cm-1": 521, "symmetry": "Au", "relative_intensity": 90, "raman_active": false, "kinetic_energy": "P 62%, S 38%", "motion": "stretches P–S antisymmetrically"}, {"frequency_cm-1": 532, "symmetry": "Ag", "relative_intensity": null, "raman_active": true, "kinetic_energy": "P 60%, S 39%", "motion": "stretches P–S antisymmetrically"}, {"frequency_cm-1": 544, "symmetry": "Ag", "relative_intensity": null, "raman_active": true, "kinetic_energy": "P 62%, S 37%", "motion": "stretches P–S antisymmetrically"}, {"frequency_cm-1": 547, "symmetry": "Au", "relative_intensity": 47, "raman_active": false, "kinetic_energy": "P 61%, S 38%", "motion": "stretches P–S antisymmetrically"}, {"frequency_cm-1": 604, "symmetry": "Au", "relative_intensity": 100, "raman_active": false, "kinetic_energy": "P 62%, S 38%", "motion": "stretches P–S antisymmetrically"}, {"frequency_cm-1": 611, "symmetry": "Ag", "relative_intensity": null, "raman_active": true, "kinetic_energy": "P 63%, S 37%", "motion": "stretches P–S antisymmetrically"}]}, "structure": {"cell": {"a": 6.401, "b": 6.51, "c": 6.852, "alpha": 86.93, "beta": 87.51, "gamma": 84.22}, "sites": [["Y", "2i", 0.2093, 0.2118, 0.0658], ["P", "2i", 0.302, 0.7589, 0.7957], ["S", "2i", 0.0951, 0.0162, 0.7389], ["S", "2i", 0.1168, 0.523, 0.7635], ["S", "2i", 0.3796, 0.7694, 0.085], ["S", "2i", 0.4403, 0.2582, 0.3804]], "relaxed_in": "r²SCAN+rVV10", "starting_structure": "a calculated one from the Alexandria database"}, "ground_state": {"method": "r²SCAN+rVV10", "program": "dft", "energy_above_hull_meV_per_atom": 15, "magnetic_order": "none"}, "notes_on_the_results": {"notes": ["The second strongest line, at 521 cm⁻¹, is 90% as strong as the strongest, so a small error could make them change places.", "The Born charges, as means over directions and each element's atoms, are 3.27 for Y, 2.52 for P and −1.45 for S. A line's dipole needn't follow from the mean Born charges, since their principal values run from 2.15 to 4.29 for Y, from 1.51 to 3.50 for P and from −2.41 to −0.53 for S.", "The remaining notes are on the crystal's structure and ground state.", "The crystal lies 15 meV per atom above another structure of this formula, a measured one (COD 1536859) in space group I4_1/acd."]}, "run_times": {"this_property": ["r²SCAN+rVV10 finite-difference Γ-point phonons with their ground state (12 atoms, 60 k-points): 82 s on 16 vCPUs (AMD EPYC).", "r²SCAN DFPT permittivity and Born charges with their ground state (12 atoms, 60 k-points, further k-points of its own for the field's response): 27 s on 16 vCPUs (AMD EPYC).", "Together these used 29 vCPU-minutes."]}}